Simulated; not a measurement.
{"formula": "Pa4PuO10", "space_group": "R-3m", "property": "magnetic ordering temperature, exchange couplings and magnons", "method": {"name": "r²SCAN linear response, with a classical Monte Carlo", "program": "The DFT code and UppASD 6.0.2", "known_error": "Our tests had too few crystals with such spins to give its error, but a weak ferromagnet's temperature can be over ten times too high."}, "notes": ["These values belong to the calculated collinear order, which may well not be the real one, and another order would have others.", "Because of the f moments of Pa and Pu, none of the figures below is given as a value.", "The spins are turned slightly, with all the electrons free to relax, and the energy is mapped on E = −Σ J e·e over pairs of unit vectors, so a positive J favours parallel spins.", "The response is on a k-mesh of 507 points, with 162 empty bands and a smearing of 0.1 eV.", "The Curie–Weiss temperature is much rougher than an ordering temperature, and can have the wrong sign where couplings compete.", "An element's sites are numbered as they come in the structure.", "The remaining notes are on the crystal's structure and ground state.", "Few compounds of Pa have been made, so a missing competing phase is likelier than usual.", "A partly filled 5f shell has several states in r²SCAN, and a calculation can end in one that is up to 0.1 eV per atom above the lowest, with another gap and another ranking of the magnetic orders.", "The ground state's moments on protactinium and plutonium are the spins alone, without the orbital moments that spin–orbit coupling brings. The real moments on protactinium and plutonium, and their order, may be quite different, or they may vanish.", "r²SCAN can give a metal moments that are too large, or that the real one lacks, and can choose the wrong order."], "caution": "Some of these results are doubtful; see the notes after them.", "structure": {"cell": {"a": 3.875, "c": 47.133}, "sites": [["Pa", "6c", 0, 0, 0.2001], ["Pa", "6c", 0, 0, 0.3993], ["Pu", "3a", 0, 0, 0], ["O", "6c", 0, 0, 0.0529], ["O", "6c", 0, 0, 0.1501], ["O", "6c", 0, 0, 0.2493], ["O", "6c", 0, 0, 0.353], ["O", "6c", 0, 0, 0.4503]], "relaxed_in": "r²SCAN", "starting_structure": "a calculated one from the Alexandria database"}, "values": {"curie_temperature_K": null}, "ground_state": {"method": "r²SCAN", "program": "dft", "energy_above_hull_meV_per_atom": 12, "magnetic_order": "ferromagnetic", "kind_of_order_is_decided_in_this_method": false}, "notes_on_the_results": {"notes": ["An oxide or a halide without a gap is often a false metal, whose couplings can be far from the real crystal's.", "In this calculation it is a metal. Its spins are Pa1 0.91, Pa2 0.61 and Pu 4.97 μB, with what they induce around them. Spin–orbit coupling is left out, and the functional describes the f moments of Pa and Pu badly, so what follows may be far from the truth.", "The chief couplings in meV, each with the first atom's number of such neighbours: Pa2–Pu +6.7 (3 at 3.83 Å); Pa1–Pa1 +10.5 to +25.2 (9 at 3.87 Å), −3.3 to −0.4 (12 at 6.71 Å); Pa2–Pa2 +15.8 (4 at 3.88 Å), +6.0 (2 at 3.88 Å); Pu–Pu −1.5 (4 at 3.88 Å), −0.2 (2 at 3.88 Å); Pa1–Pa2 +5.9 (3 at 3.88 Å), −1.0 (2 at 6.71 Å), −0.6 (4 at 6.71 Å), −0.1 (3 at 6.71 Å). They are chosen by strength, number and nearness, and the strongest left out is Pa1–Pa1 −2.9 (2 at 5.48 Å), 0.0 (1 at 5.48 Å).", "All of one atom's couplings add up to: Pa1 +112, Pa2 +98.2, Pu +17.5 meV. The model fades them out between 7 and 14 Å, and each sum is of the faded ones, though the chief couplings are given whole. Pairs that the crystal's symmetry relates have different couplings in this order, which no Heisenberg model on a rigid lattice would give. One cause may be that the order strains the cell, so that the pairs' lengths differ from those listed by up to 0.02 Å. The couplings are therefore averaged for all but the magnons, and then add up to: Pa1 +112, Pa2 +98.2, Pu +17.5 meV.", "In the model this order is stable against every small turn, so no spiral, canting or other order lies lower.", "In a classical Monte Carlo (UppASD) it orders at 231 K, against 413 K in mean field. Pairs with the small moments of Pa1 and Pa2 carry 99% of the couplings. Such moments change their size as they turn, which the model leaves out, so the temperatures are rough. The Curie–Weiss temperature is +31 K.", "Magnons, by UppASD's linear spin-wave theory without anisotropy: their band is 501 meV wide, and the stiffness D of ħω = Dq² is 94 meV Å², the geometric mean of three principal values that run from 56 to 150. That is an exchange stiffness A of 1.5 pJ/m. The higher magnons would be broadened by the electrons' spin flips.", "The remaining notes are on the crystal's structure and ground state.", "The magnetic order is undecided, since a further order might lie lower by a rougher run, and the search that included it couldn't be completed.", "A distortion to a lower symmetry strains the crystal by up to 0.3% and shifts atoms by up to 0.02 Å, which is averaged out in the structure that is given.", "r²SCAN puts the filled 5f levels of protactinium and plutonium too high and the empty ones too low, which can close a gap, and then makes its magnetic order unreliable. Such salts are usually insulators, so the real crystal may well have a gap.", "Spin–orbit coupling takes the ground state's density of states at the Fermi level from 0.43 to 0.73 per eV per atom. So large a change may come from a sharp peak, and is then unreliable."]}, "run_times": {"this_property": ["r²SCAN single point (15 atoms, 80 k-points, spin-polarised, light settings): 2.4 min on 4 vCPUs (Intel Xeon).", "r²SCAN single point with exchange couplings (15 atoms, 507 k-points, spin-polarised): 97 min on 32 vCPUs (Intel Xeon).", "UppASD, classical Heisenberg Monte Carlo temperature scan with the model's ground state and spin waves (5 spins and 790 couplings per cell, supercells of some thousands of spins): 47 s on 16 vCPUs (AMD EPYC).", "Together these used 52 vCPU-hours."]}}